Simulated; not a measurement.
{"step": "RuF* → Ru* + F*", "covered_by": "NH*, 10 in the cell, or 9.8 a nm²", "face": "Ru(0001)", "about": "Part of a network of reactions for the thermal atomic layer deposition of Ru on itself. The slab was cut from the crystal at rev-vdW-DF2's lattice (a = 2.711, c = 4.276 Å), and is 6.4 Å thick, with its lowest 50% of atoms held. In rev-vdW-DF2's tests of this slab with Cl, CO and an adatom, a finer k-mesh than the energies' moved an energy of adsorption by up to 0.01 eV (0.5%), a wider cell (where the site was the same) by 0.01 eV (0.6%), and more held layers by 0.07 eV (3.3%), where the percentages are of those energies' mean size.", "method": "Plane-wave PAW DFT in our DFT code. rev-vdW-DF2 made the structures and vibrations, from starts that learned potentials proposed, and r²SCAN+rVV10, optB88-vdW and RPBE are single points on those structures. optB88-vdW is close kin to rev-vdW-DF2, so their agreement shows little. RPBE has no dispersion, so it binds large fragments too weakly, to the slab and to each other. A star marks what is adsorbed. Energies are electronic, with no zero-point energy unless they say so. PET-MAD ran with D3 dispersion. The slab is Ru64, with its lowest 32 atoms held, in a cell of 1.02 nm² by 22.5 Å, with a dipole correction. Its k-mesh is 2×2 shifted for structures and 3×3 shifted for energies, which are extrapolated from a Gaussian smearing of 0.2 eV. Each energy had a search for lower electronic states. rev-vdW-DF2's also tested for a magnet, and the other methods have spin only where it found one. In a bond or a structure the slab's atoms are marked (s) and the layer's (l), and z is from the slab's highest atom under the layer alone. Atoms count as bonded within 1.22 times the sum of their covalent radii plus 0.1 Å, and hollows of different stacking aren't told apart. Wavenumbers are with the slab held still, so by the reduced mass the stretch of a bond to one of its atoms is too low, by up to about half where that atom is much the lighter. The layer is held still too, so the stretch of a heavy atom's bond to one of its light atoms can be several times too low. The layer's copies are spectators, and whatever the equation names is added to them. Every structure has that same count, which stay whole on the slab but are arranged anew, and its energy is taken against the layer alone, as its own search arranged it, which needn't be the lowest way. What is added can squeeze the spectators into the rest of a small cell, which can cost more than on a wide face at this coverage. Only a metal atom that is added, bare or in a complex, may bond to spectators, and not if one of its ligands is their like. Any other bond to one counts as another species, and so as another step. Whether such a layer would form, or last at a process's temperature, isn't tested here. Each reactant and product is at its lowest found, in a cell of its own with the whole layer.", "the_layer_alone_in_rev-vdW-DF2": {"copies_by_their_bonds": {"N to 3 Ru": 10}}, "search": "The learned potential PET-MAD began 18 scans and 40 guesses with the bonds half made, tried tops in 96 further arrangements of the spectators, and refined the lowest. DFT tried 1 of its lowest paths, and a lower one may exist. Moves between sites, of the spectators too, are taken to be faster than the step.", "known_errors": ["Against 15 barriers of small molecules on Ru, Rh, Ir and NiAl, derived from measurements (three are those of functionals that match molecular beams, one of them RPBE), the mean absolute error was 0.41 eV (46% of the mean size) in rev-vdW-DF2, 0.50 (55%) in r²SCAN+rVV10, 0.35 (39%) in optB88-vdW and 0.16 (18%) in RPBE. On average rev-vdW-DF2 put the 7 from the gas 0.56 eV (77%) too low, the 5 splittings on the surface 0.29 eV (31%) too low and the 3 recombinations 0.28 eV (22%) too high. In rev-vdW-DF2, 29 differences between them of over 0.2 eV (0.87 on average) were 58% off, and 86% had the right sign. So rev-vdW-DF2 missed our pass mark (0.2 eV and 25%, with differences under 50% off and 85% right in sign). RPBE met it. Trends between faces are barely tested. No measured case had a halogen, a precursor or a large ligand, or was on Mo or a silicide.", "In all 26 whole reactions that were checked against tabulated enthalpies (of metal halides, carbonyls and RuO₄), all four methods put the way from the gaseous precursor to the film too far uphill, by a mean 1.6 to 1.9 eV a molecule (47% to 57% of the mean size). Their spread doesn't show this error, and how it's shared among the steps is unknown.", "That check is of clean faces. Among spectators only two values were checked, water's binding among O on Ru and CO's barrier to burning among O on Rh (with 0.44 of a layer, against the measured 0.5), and the mean absolute error was 0.18 eV (20% of the mean size) in rev-vdW-DF2, 0.33 (37%) in r²SCAN+rVV10, 0.18 (21%) in optB88-vdW and 0.27 (30%) in RPBE. These are too few for a pass.", "A lower arrangement may exist. A fragment that is no step's reactant has seldom had such a start.", "Of 161 random states and tops on covered faces, a search twice as long from another seed found one lower by over 0.1 eV for 29 (18%), by 1.12 eV at most, and only a higher one for 25. It found one for 1 of the 2 that had none.", "In 14 random cases with no spin in the narrower cells, VASP's r²SCAN+rVV10 gave the saddles' heights over their two ends within 0.008 eV of this program's on average (1.0% of their mean size), and 0.04 eV at worst."], "outcome": "The top is a saddle that was converged on DFT's forces, with a negative curvature along its mode. DFT relaxations from its two sides gave the structures before and after it. Those could stop at 0.05 eV/Å, so either may be a shelf and no true minimum.", "top_above_the_reactants_eV": {"covered": {"rev-vdW-DF2": 1.53, "r²SCAN+rVV10": 1.52, "optB88-vdW": 1.5, "RPBE": 1.77, "range": "0.27 eV, 17% of their mean size (0.03 eV without RPBE)"}, "clean": {"r²SCAN+rVV10": 1.07, "optB88-vdW": 1.09, "RPBE": 1.28}}, "top_above_the_products_eV": {"covered": {"rev-vdW-DF2": 0.72, "r²SCAN+rVV10": 0.7, "optB88-vdW": 0.75, "RPBE": 0.77, "range": "0.07 eV, 10% of their mean size (0.05 eV without RPBE)"}, "clean": {"r²SCAN+rVV10": 0.42, "optB88-vdW": 0.4, "RPBE": 0.37}}, "reaction_energy_eV": {"covered": {"rev-vdW-DF2": 0.81, "r²SCAN+rVV10": 0.82, "optB88-vdW": 0.75, "RPBE": 1.0, "range": "0.25 eV, 30% of their mean size (0.07 eV without RPBE)", "signs": "agree"}, "clean": {"rev-vdW-DF2": 0.7, "r²SCAN+rVV10": 0.65, "optB88-vdW": 0.68, "RPBE": 0.92}}, "rise_of_the_top_from_the_clean_face_eV": {"r²SCAN+rVV10": 1.42, "optB88-vdW": 1.33, "RPBE": 1.61, "signs": "agree"}, "rates": {"about": "By transition-state theory, at kT/h over the highest in free energy of the top and the two sides, with no tunnelling, diffusion or count of equivalent paths. Where two fragments meet, a constant is per site, and is to be multiplied by both coverages. The adsorbate's atoms vibrate harmonically on a rigid slab, with imaginary modes and those under 50 cm⁻¹ raised to that, which understates the entropy of what is loosely bound. They leave out the layer's own vibrations and the entropy of its arrangements.", "°C": [200, 300, 400], "forward": {"rev-vdW-DF2_zero_point_change_to_the_top_eV": -0.02, "rev-vdW-DF2_prefactor_over_the_top_at_300_°C_per_s": "3.1e+12", "log10_rate_constant_per_s": {"rev-vdW-DF2": [-3.7, -0.8, 1.2], "r²SCAN+rVV10": [-3.5, -0.7, 1.3], "optB88-vdW": [-3.4, -0.6, 1.4], "RPBE": [-6.2, -2.9, -0.6], "range": [2.8, 2.3, 2.0], "range_without_RPBE": [0.3, 0.2, 0.2]}}, "backward": {"rev-vdW-DF2_zero_point_change_to_the_top_eV": -0.02, "rev-vdW-DF2_prefactor_over_the_top_at_300_°C_per_s": "8.5e+12", "log10_rate_constant_per_s": {"rev-vdW-DF2": [5.4, 6.8, 7.7], "r²SCAN+rVV10": [5.7, 7.0, 7.9], "optB88-vdW": [5.1, 6.5, 7.5], "RPBE": [4.9, 6.3, 7.4], "range": [0.8, 0.7, 0.5], "range_without_RPBE": [0.6, 0.5, 0.4]}}}, "in_rev-vdW-DF2": {"apart": {"RuF*": "Ru to 3 Ru; Ru to a spectator's N", "Ru*": "Ru to 3 Ru; Ru to a spectator's N (×2)", "F*": "F to 1 Ru"}, "along_the_path": {"before": {"eV_against_the_top_on_the_structures_mesh": -1.14, "parting_Ru1–F2_Å": 1.95, "bonded": "Ru to 3 Ru; Ru to a spectator's N (×2)"}, "top": {"eV_against_the_top_on_the_structures_mesh": 0.0, "parting_Ru1–F2_Å": 2.17, "bonded": "Ru to 3 Ru; Ru to a spectator's N (×2)"}, "after": {"eV_against_the_top_on_the_structures_mesh": -0.39, "parting_Ru1–F2_Å": 3.45, "bonded": "Ru to 3 Ru; F to 1 Ru; Ru to a spectator's N (×2)"}}, "at_the_top": {"bonds_to_the_slab_Å": {"Ru1–Ru(s)": [2.47, 2.5, 2.5]}, "own_bonds_Å": {"Ru1–F2": 2.17}, "bader_charge_e": -0.01, "bader_charges_e": {"Ru1": 0.71, "F2": -0.71}, "work_function_eV": {"the_layer_alone": 2.71, "with_it": 3.33}, "wavenumbers_cm-1": "122i 99 101 225 257 276", "to_the_nearest_spectators_Å": ["Ru1–N(l) 2.00", "Ru1–N(l) 2.00", "F2–N(l) 3.91"]}}, "run_times": ["a search for a fragment's layers with the learned potential PET-MAD (104 atoms): 1,012 s on 16 vCPUs (AMD EPYC).", "anneals by molecular dynamics, and relaxations with a learned potential, and not DFT (84 atoms): 112 s on one shared H100.", "relaxations with a learned potential, and not DFT (84 atoms): 1 s on one shared H100.", "rev-vdW-DF2 relaxation of a slab in our DFT code, 4 runs (84 atoms): 34 to 59 s each on 16 vCPUs (AMD EPYC).", "rev-vdW-DF2 single point on a slab in our DFT code, with a search for lower electronic states, 3 runs (84 to 86 atoms): 15 to 313 s each on 16 vCPUs (AMD EPYC).", "a search for a fragment's poses with the learned potential PET-MAD (66 atoms): 97 s on 16 vCPUs (AMD EPYC).", "a search for a step's saddles with the learned potential PET-MAD, 2 runs (66 to 86 atoms): 668 to 2,245 s each on 16 vCPUs (AMD EPYC, Intel Xeon).", "a search for a fragment's poses among spectators with the learned potential PET-MAD (86 atoms): 162 s on 16 vCPUs (AMD EPYC).", "rev-vdW-DF2 search for a saddle and its ends in our DFT code, with the learned potential PET-MAD choosing the steps (86 atoms): 507 s on 16 vCPUs (AMD EPYC).", "r²SCAN+rVV10 single point on a slab in our DFT code, with a search for lower electronic states, 2 runs (84 to 86 atoms): 112 to 114 s each on 16 vCPUs (AMD EPYC).", "optB88-vdW single point on a slab in our DFT code, with a search for lower electronic states, 2 runs (84 to 86 atoms): 36 to 51 s each on 16 vCPUs (AMD EPYC).", "RPBE single point on a slab in our DFT code, with a search for lower electronic states, 2 runs (84 to 86 atoms): 31 to 43 s each on 16 vCPUs (AMD EPYC).", "rev-vdW-DF2 force constants of an adsorbate by finite differences in our DFT code (86 atoms): 245 s on 16 vCPUs (AMD EPYC)."]}